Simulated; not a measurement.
{"formula": "Sr3Sn2VO9", "space_group": "C2/m", "property": "refractive index and optical absorption", "method": {"name": "r²SCAN+U by independent particles, moved to HSE06's gap, without excitons, local fields, phonons or spin–orbit coupling", "program": "dft", "known_error": "We have no test on magnets, and in our tests on 54 other crystals with direct gaps over 1.2 eV, it missed the refractive index measured below the gap by 3% on average."}, "notes": ["The onsets share the error of HSE06's gap. In our tests on seven magnetic oxides of Ti or V, HSE06's gap was 0.9 to 2.2 eV wider than the measured one.", "The remaining notes are on the crystal's structure and ground state.", "r²SCAN+U can choose the wrong magnetic order, or give one to a crystal that really has none.", "A U can give moments to a compound with one d electron that really has none, as it does the metal SrVO₃, and VO₂, whose ions really pair.", "With a U, an order of the d orbitals can distort a crystal far more than it really does."], "caution": "Some of these results are doubtful; see the notes after them.", "values": {"refractive_index_at_long_wavelengths": 1.97, "electronic_permittivity": 3.9, "refractive_index_at_589_nm": 2.02, "refractive_index_at_589_nm_by_polarisation": {"at 8° from b": 1.98, "at 39° from c": 1.98, "at 39° from a": 2.08}, "birefringence_at_long_wavelengths": 0.086, "birefringence_at_589_nm": 0.1, "abbe_number": 31, "onset_of_direct_absorption_at_1_per_μm_eV": 4.4, "onset_above_band_gap_eV": 1.39, "onset_of_direct_absorption_at_10_per_μm_eV": 4.73, "direct_absorption_at_589_nm_per_μm": 0, "efficiency_of_an_ideal_solar_cell_0.5_μm_thick_by_direct_absorption_percent": 0.4}, "structure": {"cell": {"a": 9.739, "b": 5.679, "c": 6.921, "beta": 91.02}, "sites": [["Sr", "2a", 0, 0, 0], ["Sr", "4i", 0.3349, 0, 0.3351], ["Sn", "4i", 0.3307, 0, 0.827], ["V", "2c", 0, 0, 0.5], ["O", "2b", 0, 0.5, 0], ["O", "4e", 0.25, 0.25, 0], ["O", "4i", 0.145, 0, 0.6765], ["O", "8j", 0.095, 0.2465, 0.3491]], "relaxed_in": "r²SCAN+U (U = 1 eV on V)", "starting_structure": "a calculated one from the Alexandria database"}, "ground_state": {"method": "r²SCAN+U", "program": "dft", "energy_above_hull_meV_per_atom": 50, "magnetic_order": "antiferromagnetic"}, "notes_on_the_results": {"notes": ["Every transition is moved up by 1.67 eV, which makes the least direct gap 3.05 eV, as in HSE06. The band gap in HSE06 is 3.00 eV, and without phonons nothing is absorbed between the two.", "The transition across r²SCAN+U's least direct gap is forbidden or nearly so: its Kane energy 2|p|²/m is under 0.01 eV. No transition at that point up to 3.0 eV higher has a mean Kane energy of 1 eV.", "Direct absorption that is under 1 per μm, but can still matter in a thick piece, begins at the least direct gap of 3.05 eV.", "Some polarisation reaches 1 per μm at 3.20 eV, but from 3.27 to 4.34 eV none does, and only at 4.51 eV do they all. The first polarisation lies at 32° from a and the last at 28° from b, 76° apart. In between, the strongest absorption falls back to 0.00 per μm, at 3.54 eV.", "Up to 10 eV, the mean ε₂, smoothed by 0.1 eV, has peaks of 4.1 at 6.8 eV and 2.9 at 7.6 eV.", "Sunlight (AM1.5G) offers 1.8 mA/cm² above the band gap of 3.00 eV, of which a film 500 nm thick on a mirror, with no reflection at its front, absorbs 0.2. With only the radiative loss of a perfect absorber with that gap, a film's efficiency would be 0.4%. That is as uncertain as the absorption near the edge.", "The shift exceeds the gap that it corrects, so the strength of the absorption near the edge is uncertain. Where that absorption is strong, the index is uncertain too, even at long wavelengths. In a magnet one shift for all transitions is crude, and those within an ion's own shell, which colour many such crystals, are missing.", "A weaker band lies below the main absorption, and the onset at 1 per μm may be either's.", "The remaining notes are on the crystal's structure and ground state.", "The crystal's relaxation began in space group P-3m1 with 15 atoms in the primitive cell, and didn't keep that symmetry."]}, "run_times": {"this_property": ["HSE06 single point with band energies (30 atoms, 18 k-points, bands at 7 k-points, spin-polarised): 1.8 min on 16 vCPUs (AMD EPYC).", "r²SCAN+U single point with independent-particle optics (30 atoms, 120 k-points, 30-point k-mesh for the optics, 250 bands, k·p interpolation between the k-points, spin-polarised): 2.4 min on 16 vCPUs (AMD EPYC).", "r²SCAN+U single point with independent-particle optics (30 atoms, 120 k-points, 1 k-point for the optics, 78 empty bands, spin-polarised): 2.7 min on 16 vCPUs (AMD EPYC).", "Together these used 1.8 vCPU-hours."]}}